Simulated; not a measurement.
{"formula": "Ba2CaCuMn2F14", "space_group": "C2/c", "property": "refractive index and optical absorption", "method": {"name": "r²SCAN+U by independent particles, moved to HSE06's gap, without excitons, local fields, phonons or spin–orbit coupling", "program": "dft", "known_error": "We have no test on magnets, and in our tests on 54 other crystals with direct gaps over 1.2 eV, it missed the refractive index measured below the gap by 3% on average."}, "notes": ["The onsets share the error of HSE06's gap. In our tests on 44 magnetic insulators of 3d metals, HSE06 missed the measured gap, mostly an edge of absorption, by 0.7 eV on average, and was usually too wide.", "Coordinates of k are in the reciprocal axes of the conventional cell.", "The remaining notes are on the crystal's structure and ground state.", "r²SCAN+U can choose the wrong magnetic order, or give one to a crystal that really has none."], "caution": "Some of these results are doubtful; see the notes after them.", "structure": {"cell": {"a": 13.675, "b": 5.396, "c": 14.865, "beta": 93.56}, "sites": [["Ba", "8f", 0.1883, 0.441, 0.1252], ["Ca", "4e", 0, 0.926, 0.25], ["Cu", "4a", 0, 0, 0], ["Mn", "8f", 0.122, 0.4813, 0.3776], ["F", "8f", 0.0047, 0.4263, 0.6566], ["F", "8f", 0.0532, 0.0694, 0.1179], ["F", "8f", 0.0825, 0.2857, 0.49], ["F", "8f", 0.1212, 0.2192, 0.2939], ["F", "8f", 0.1377, 0.2382, 0.9537], ["F", "8f", 0.1609, 0.2765, 0.7724], ["F", "8f", 0.2493, 0.0849, 0.5922]], "relaxed_in": "r²SCAN+U (U = 1.7 eV on Mn)", "starting_structure": "a calculated one from the Materials Project"}, "values": {"refractive_index_at_long_wavelengths": 1.55, "electronic_permittivity": 2.41, "refractive_index_at_589_nm": 1.57, "refractive_index_at_589_nm_by_polarisation": {"at 19° from c": 1.55, "along b": 1.57, "at 23° from a": 1.58}, "birefringence_at_long_wavelengths": 0.037, "birefringence_at_589_nm": 0.037, "abbe_number": 48, "onset_of_direct_absorption_at_1_per_μm_eV": 3.87, "onset_above_band_gap_eV": 0.02, "onset_of_direct_absorption_at_10_per_μm_eV": 4.54, "direct_absorption_at_589_nm_per_μm": 0, "efficiency_of_an_ideal_solar_cell_0.5_μm_thick_by_direct_absorption_percent": 0.1}, "ground_state": {"method": "r²SCAN+U", "program": "dft", "energy_above_hull_meV_per_atom": 0, "magnetic_order": "ferrimagnetic", "kind_of_order_is_decided_in_this_method": false}, "notes_on_the_results": {"notes": ["Every transition is moved up by 2.16 eV, which makes the least direct gap 3.87 eV, as in HSE06. The band gap in HSE06 is 3.85 eV, and without phonons nothing is absorbed between the two.", "The transition across r²SCAN+U's least direct gap, at the zone-boundary point k = (1, 0, 0), is forbidden or nearly so: its Kane energy 2|p|²/m is under 0.01 eV. No transition at that point up to 3.0 eV higher has a mean Kane energy of 1 eV.", "Some polarisation reaches 1 per μm at 3.87 eV, and at 4.38 eV all of them do, a spread of 0.51 eV. The first polarisation lies along b and the last at 44° from c, 90° apart. In between, the strongest absorption falls back to 1.7 per μm, at 4.16 eV.", "Up to 11 eV, the mean ε₂, smoothed by 0.1 eV, has peaks of 0.52 at 4.6 eV, 0.97 at 7.8 eV, 1.4 at 8.7 eV and 1.4 at 9.7 eV.", "The shift exceeds the gap that it corrects, so the strength of the absorption near the edge is uncertain. Where that absorption is strong, the index is uncertain too, even at long wavelengths. In a magnet one shift for all transitions is crude, and those within an ion's own shell, which colour many such crystals, are missing.", "The remaining notes are on the crystal's structure and ground state.", "The magnetic order is undecided, since the lowest states are too close to rank with confidence.", "The crystal has moments on Cu, which has no U, and in our tests on such compounds the gap in r²SCAN+U was typically a third of HSE06's."]}, "run_times": {"this_property": ["HSE06 single point with band energies (40 atoms, 15 k-points, bands at 5 k-points, spin-polarised): 87 s on 32 vCPUs (AMD EPYC).", "r²SCAN+U single point with independent-particle optics (40 atoms, 80 k-points, 40-point k-mesh for the optics, 352 bands, k·p interpolation between the k-points, spin-polarised): 2.8 min on 16 vCPUs (AMD EPYC).", "r²SCAN+U single point with independent-particle optics (40 atoms, 80 k-points, 1 k-point for the optics, 107 empty bands, spin-polarised): 2.7 min on 16 vCPUs (AMD EPYC).", "Together these used 2.2 vCPU-hours."]}}